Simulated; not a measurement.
{"formula": "Fe5GeB2", "space_group": "I4/mcm", "property": "relaxed structure and formation energy", "method": {"name": "r²SCAN", "program": "dft", "known_error": "On magnetic metals in our tests, it missed measured formation enthalpies by 0.08 eV per atom and volumes by 2% on average. Its competing phases and elements may have used one too. Put on one zero, their energies agreed within 0.13 meV per atom in nine of ten, but about one magnetic run in fifty ended in another state."}, "notes": ["A learned potential took the relaxation's first steps, and DFT finished it. No distortion of lower symmetry was looked for, except any that an order of spins or orbitals brings, so the crystal may be unstable against one.", "The hull is built from a list of measured and predicted phases of these elements, in the same method. Most of those were relaxed by a learned potential and then loosely by DFT, which in a few left the potential's cell as it was.", "In our tests the cohesive energies of 22 transition metals missed by 0.4 eV per atom on average, and a compound carries its elements' errors in proportion.", "The states at the Fermi level are averaged over about 0.1 eV.", "A label such as Fe1 counts that element's sites, in the structure's order.", "Our list of phases has no other structure of this formula, so none was compared.", "r²SCAN puts the magnetic metals Cr, Fe and Co too low in energy beside many of their compounds, so one that has been made can seem unstable, most of all where that element is among its competing phases. In our tests, the formation energies of CoSb, Co₂P, Zr₂Co, HfCo₂, FeGe, FeSi and Cr₃Si lay about 0.1 to 0.2 eV per atom above measured ones, but those of Pt's alloys with Cr or Fe (CrPt₃, FePt, FePt₃ and Fe₃Pt) lay about as far below.", "r²SCAN can give a metal moments that are too large, or that the real one lacks, and can choose the wrong order."], "structure": {"cell": {"a": 5.594, "c": 10.495}, "sites": [["Fe", "4c", 0, 0, 0], ["Fe", "16l", 0.1664, 0.6664, 0.1343], ["Ge", "4a", 0, 0, 0.25], ["B", "8h", 0.3821, 0.8821, 0]], "relaxed_in": "r²SCAN", "before_relaxation": {"source": "a calculated one from the Alexandria database", "space_group": "I4/mcm", "cell": {"a": 5.553, "c": 10.524}, "sites": [["Fe", "4c", 0, 0, 0], ["Fe", "16l", 0.1677, 0.6677, 0.1318], ["Ge", "4a", 0, 0, 0.25], ["B", "8h", 0.3804, 0.8804, 0]]}}, "values": {"formation_energy_eV_per_atom": -0.158, "energy_above_hull_meV_per_atom": 37, "cohesive_energy_eV_per_atom": 5.11, "band_gap_eV": 0.0, "states_at_fermi_level_per_eV_per_atom": 0.47, "unenhanced_sommerfeld_coefficient_mJ_per_K2_per_mol_of_atoms": 1.11, "density_g_per_cm3": 7.55, "volume_Å3_per_atom": 10.26, "magnetic_order": "ferromagnetic", "kind_of_order_is_decided_in_this_method": true, "net_moment_μB_per_formula_unit": 11.66, "dimensions_of_bonding": 3, "is_polar": false, "nearest_neighbours_Å": {"B–B": 1.87, "Fe–B": 2.14, "Fe–Ge": 2.41}, "neighbours": {"Fe1": "4 B at 2.24 Å, 8 Fe at 2.52 Å and 2 Ge at 2.62 Å", "Fe2": "3 B (2 at 2.14 and 1 at 2.21 Å), 2 Ge at 2.41 Å and 5 Fe at 2.52 to 2.82 Å", "Ge": "10 Fe (8 at 2.41 and 2 at 2.62 Å)", "B": "1 B at 1.87 Å and 8 Fe (4 at 2.14, 2 at 2.21 and 2 at 2.24 Å)"}, "shortest_distances_of_other_pairs_Å": {"Ge–Ge": 3.96}, "lowest_mixture_of_other_formulas": [{"formula": "Fe2B", "space_group": "I4/mcm", "share_of_atoms": 0.75, "formation_energy_eV_per_atom": -0.243, "structure_is_from": "the Materials Project"}, {"formula": "Fe3Ge", "space_group": "Pm-3m", "share_of_atoms": 0.167, "formation_energy_eV_per_atom": -0.075, "structure_is_from": "the Materials Project"}, {"formula": "Ge", "share_of_atoms": 0.083}], "energy_above_that_mixture_meV_per_atom": 37}, "notes_on_the_results": {"notes": ["The formation energy is relative to ferromagnetic bcc Fe, diamond Ge and α-rhombohedral B.", "The relaxed crystal is itself among the listed phases, one built by analogy with a form of Fe₅SiB₂."]}, "run_times": {"relaxation_and_ground_state": ["The learned potential PET-OMat, first guess at the structure, which DFT may not use (16 atoms): 12 s on 4 vCPUs (AMD EPYC).", "r²SCAN single point, 12 runs: from 5 s (16 atoms, 245 k-points, light settings) to 3.1 min (32 atoms, 300 k-points, spin-polarised) on 4 vCPUs, summing to 9.8 min.", "r²SCAN single point, 11 runs (spin-polarised, light settings): from 10 s (16 atoms, 245 k-points) to 36 s (32 atoms, 144 k-points) on 16 vCPUs, summing to 3.3 min.", "r²SCAN single point, 2 runs (spin-polarised, light settings): 3 s (16 atoms, 245 k-points) and 3 s (32 atoms, 144 k-points) on one H100 GPU.", "r²SCAN relaxation (16 atoms, 245 k-points, spin-polarised, 7 steps): 4 s on one H100 GPU.", "r²SCAN relaxation, 2 runs (32 atoms, 128 k-points, spin-polarised, 6 steps): 22 to 85 s each on 16 vCPUs (AMD EPYC).", "r²SCAN single point with band energies (16 atoms, 600 k-points, bands at 153 k-points, spin-polarised): 60 s on 4 vCPUs (Intel Xeon 6975P-C).", "Together these used 2.1 vCPU-hours and 11 s of an H100."]}}